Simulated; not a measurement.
{"formula": "La3MgAl8", "space_group": "R3m", "property": "electric field gradients and quadrupole couplings", "method": {"name": "r²SCAN", "program": "dft", "known_error": "In our tests on 74 crystals, 83 quadrupole couplings of various elements lay typically 10% from the measured ones, and within 25% four times in five, though small ones can be far off."}, "notes": ["The gradients are for atoms at rest. Vzz is the tensor's principal value of largest size. A coupling is the size of eQVzz/h, for the isotope's tabulated quadrupole moment Q (Stone, IAEA, INDC(NDS)-0833, 2021). A site's number counts its element's sites in the structure's order."], "caution": "Some of these results are doubtful; see the notes after them.", "structure": {"cell": {"a": 5.668, "c": 27.922}, "sites": [["La", "3a", 0, 0, 0], ["La", "3a", 0, 0, 0.1279], ["La", "3a", 0, 0, 0.5037], ["Mg", "3a", 0, 0, 0.6259], ["Al", "3a", 0, 0, 0.3139], ["Al", "3a", 0, 0, 0.8144], ["Al", "9b", 0.1667, 0.8333, 0.3961], ["Al", "9b", 0.1672, 0.8328, 0.8984]], "relaxed_in": "r²SCAN", "starting_structure": "a calculated one from the Alexandria database"}, "values": {"sites": {"La1": {"Vzz_1e21_V_per_m2": null}, "La2": {"Vzz_1e21_V_per_m2": -4.41, "asymmetry": 0.0, "isotope": "139La", "quadrupole_coupling_size_MHz": 22.0, "highest_NQR_line_MHz": 4.7}, "La3": {"Vzz_1e21_V_per_m2": -3.21, "asymmetry": 0.0, "isotope": "139La", "quadrupole_coupling_size_MHz": 16.0, "highest_NQR_line_MHz": 3.42}, "Mg": {"Vzz_1e21_V_per_m2": -0.14, "asymmetry": 0.0, "isotope": "25Mg", "quadrupole_coupling_size_MHz": 0.654, "highest_NQR_line_MHz": 0.196}, "Al1": {"Vzz_1e21_V_per_m2": 0.1, "asymmetry": 0.0, "Vzz_axis": "along c", "isotope": "27Al", "quadrupole_coupling_size_MHz": 0.337, "highest_NQR_line_MHz": 0.101}, "Al2": {"Vzz_1e21_V_per_m2": 1.91, "asymmetry": 0.0, "Vzz_axis": "along c", "isotope": "27Al", "quadrupole_coupling_size_MHz": 6.75, "highest_NQR_line_MHz": 2.03}, "Al3": {"Vzz_1e21_V_per_m2": -1.25, "asymmetry": 0.46, "Vzz_axis": "at right angles to c", "isotope": "27Al", "quadrupole_coupling_size_MHz": 4.42, "highest_NQR_line_MHz": 1.28}, "Al4": {"Vzz_1e21_V_per_m2": -0.91, "asymmetry": 0.77, "Vzz_axis": "at 66° to its shortest bond (to Al)", "isotope": "27Al", "quadrupole_coupling_size_MHz": 3.24, "highest_NQR_line_MHz": 0.89}}}, "ground_state": {"method": "r²SCAN", "program": "dft", "energy_above_hull_meV_per_atom": 62, "magnetic_order": "none"}, "notes_on_the_results": {"notes": ["In 10²¹ V/m², Vzz comes out as −0.01 (asymmetry 0.00) at La1. That isn't given as a value, since it changes much with the k-points.", "By Löwdin's projections, Al2's p orbital along the axis of Vzz holds 0.62 electrons, and the two across it 0.77 each on average; Al3's p orbital along the axis of Vzz holds 0.79 electrons, and the two across it 0.72 each on average; Al4's p orbital along the axis of Vzz holds 0.79 electrons, and the two across it 0.74 each on average. These counts move charge from anions to cations, so they compare only between sites with like neighbours, and to about 0.03 electron. In our tests an imbalance of under 0.2 electron followed the gradient poorly.", "At La2, La3 and Mg, a coarser mesh of k-points may change the gradient by up to a quarter, or by 0.04 × 10²¹ V/m² where it is small."]}, "run_times": {"this_property": ["r²SCAN single point with electric field gradients (12 atoms, 864 k-points): 12 s on 16 vCPUs (AMD EPYC).", "r²SCAN single point with electric field gradients (12 atoms, 392 k-points): 20 s on 4 vCPUs (AMD EPYC).", "r²SCAN single point (12 atoms, 392 k-points): 27 s on 4 vCPUs (AMD EPYC).", "Together these used 6.3 vCPU-minutes."]}}